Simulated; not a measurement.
{"title": "Diffusion of O through AuAl₂, as an interstitial", "series": ["Light impurities in AuAl₂, between the sites", "O in intermetallic compounds, between the sites"], "method": "Plane-wave PAW DFT in VASP 6.6.1, in a neutral periodic cell of the ideal crystal, of fixed size, with no spin–orbit coupling. The supercells have no spin, though PBEsol tested the guest's main structures for a moment. The learned potentials PET-MAD-S 1.6 and PET-OMat-S 1.0 proposed structures and shaped the optimiser's steps, and give none of the values. r²SCAN relaxed them with quicker settings: a coarse 2×2×2 k-mesh, a smearing of 0.2 eV, a cutoff of 400 eV, and softer PAW datasets, some with fewer semicore shells. Those also gave the guest's force constants, by central differences with the host held still. Its final energies are single points at 500 eV, with the recommended or harder datasets, on a 5×5×5 mesh in the coarse mesh's density (Harris's energy), extrapolated from a smearing of 0.1 eV to none. For those each structure was given any symmetry that it had within 0.1 Å, and stretched to those datasets' lattice, which was relaxed at 800 eV. r²SCAN+rVV10, PBEsol and RPBE gave single points at those structures on the coarse mesh, stretched to each one's own lattice (for r²SCAN+rVV10 only to first order, by the pressure), and take r²SCAN's correction for the mesh and its force constants. Each relaxed its own gases and elements.", "search": "Between them the potentials found 12 forms and tried 147 paths. r²SCAN's runs on those that could matter numbered 19 for single points, 2 for relaxations and 1 for searches for saddles. Each new saddle that converged was followed down to its ends. Twenty random cases were searched again, harder and from another seed but with the same potentials. They gave no path that was over 0.02 eV (1%) lower. The guest may push out a host atom that stays near, but the crystal has no other defect. In a real film, grain boundaries are often much faster than the lattice.", "definitions": "A migration barrier is the highest saddle of the lowest path found on which the guest can travel without end in those directions, over its lowest form. Directions are on the conventional cell's three axes. The diffusivity is a lone interstitial's, from harmonic transition-state theory for each hop found, summed over the crystal's network of them. It counts only the guest's own vibrations, and leaves out the host's, tunnelling, recrossing, expansion, melting and changes of phase. The theory fails where a barrier is under a few kT, and an error of 0.1 eV is 0.75 decades at 400 °C. The activation energy and D₀ are those of the tangent to ln D against 1/kT. The permeability is the interstitials' steady flux times a film's thickness, with 1 bar of each named gas on one side and no guest on the other. It assumes a dilute solution, surfaces in equilibrium with the gases, and that no compound of the guest forms, so under a reactive gas it's only a coefficient, to be scaled down to the guest's real activity. A relaxation volume is the defect's swelling of the crystal at a fixed shape: the rise in the cell's pressure times its volume, over the bulk modulus for an even scaling of the perfect crystal. A free crystal's can differ much where the crystal is anisotropic or its atoms shift under pressure, and a small one even in sign. The strain energy is roughly what the even swelling would release, and hasn't been taken off.", "known_errors": "The main method was set against measurements of B, C, N or O in compounds: 1 of its activation energies was off by 8% (0.17 eV too high). That had too few cases for a verdict. Any other quantity here is unchecked. In tests, a still finer mesh moved barriers by up to 0.04 eV (3%) in eight cases, harder datasets at 600 eV by up to 0.01 eV (1%) in six, and a self-consistent density by as much in five. The fine mesh's own correction can be 0.2 eV (about 10%), so the path that the coarse one chose may not be quite the lowest. The cell's size wasn't tested. Relaxation volumes come from the coarse mesh, and were up to 12% off for five interstitials, and probably about 20% for copper's vacancy, though one doubtful test gave 50%. A hop that seemed to lie well under the highest had only one single point, which can miss its top.", "host": {"name": "AuAl₂", "structure": "fluorite", "space_group": "Fm-3m (225)", "r²SCAN lattice constants, Å": [6.005, 6.005, 6.005], "r²SCAN bulk modulus, under a uniform stretch with no relaxation, GPa": 119, "supercell": "96 sites, about 12 Å or more from their images", "formation energy, eV per atom": {"r²SCAN": -0.49, "r²SCAN+rVV10": -0.47, "PBEsol": -0.46, "RPBE": -0.42}, "r²SCAN mean Bader charges, e": {"Au": -3.61, "Al": 1.81}}, "traps": "In r²SCAN, the Al vacancy binds this guest by 0.94 eV. That vacancy isn't a plain one: with the guest a host atom takes another element's site. In r²SCAN, the Au vacancy binds this guest by 2.02 eV. Such traps lower the effective diffusivity, but not the steady permeation by interstitials.", "values": {"migration barrier in all three dimensions, eV": {"static": {"r²SCAN": 0.29, "r²SCAN+rVV10": 0.27, "PBEsol": 0.15, "RPBE": 0.19}, "with zero-point energies": {"r²SCAN": 0.27, "r²SCAN+rVV10": 0.25, "PBEsol": 0.13, "RPBE": 0.17}}, "agreement": "r²SCAN, r²SCAN+rVV10, PBEsol and RPBE put the lowest static barrier from 0.15 to 0.29 eV, a spread of 48% of r²SCAN's value. Only r²SCAN is at its own minimum and saddle, which may explain part of that.", "diffusivity": {"log₁₀ D, with D in m²/s": {"100 °C": {"r²SCAN": -11.0, "r²SCAN+rVV10": -10.8, "PBEsol": -9.2, "RPBE": -9.7}, "400 °C": {"r²SCAN": -9.3, "r²SCAN+rVV10": -9.2, "PBEsol": -8.3, "RPBE": -8.6}, "800 °C": {"r²SCAN": -8.5, "r²SCAN+rVV10": -8.5, "PBEsol": -7.9, "RPBE": -8.1}}, "activation energy at 400 °C, eV": {"r²SCAN": 0.28, "r²SCAN+rVV10": 0.26, "PBEsol": 0.15, "RPBE": 0.18}, "log₁₀ D₀ at 400 °C, with D₀ in m²/s": {"r²SCAN": -7.2, "r²SCAN+rVV10": -7.2, "PBEsol": -7.2, "RPBE": -7.2}}, "log₁₀ of the permeability, in atoms m⁻¹ s⁻¹": {"under O₂": {"100 °C": {"r²SCAN": 39.0, "r²SCAN+rVV10": 39.9, "PBEsol": 38.0, "RPBE": 34.0}, "400 °C": {"r²SCAN": 29.6, "r²SCAN+rVV10": 30.1, "PBEsol": 29.1, "RPBE": 26.8}, "800 °C": {"r²SCAN": 25.3, "r²SCAN+rVV10": 25.7, "PBEsol": 25.0, "RPBE": 23.6}}, "under H₂O and H₂": {"100 °C": {"r²SCAN": 10.7, "r²SCAN+rVV10": 11.6, "PBEsol": 7.7, "RPBE": 7.2}, "400 °C": {"r²SCAN": 15.1, "r²SCAN+rVV10": 15.6, "PBEsol": 13.4, "RPBE": 13.2}, "800 °C": {"r²SCAN": 17.3, "r²SCAN+rVV10": 17.6, "PBEsol": 16.2, "RPBE": 16.1}}}}, "the lowest form, in r²SCAN": {"form": "The guest lies 1.51 Å from the nearest site, which is one of Al.", "guest's nearest atoms' distances, Å": {"Al": [1.73, 1.73]}, "guest's Bader charge, e": -1.54, "guest's Bader volume, Å³": 13.6, "quanta of the guest's vibrations, meV": [11, 44, 97], "relaxation volume, Å³": 11.5, "strain energy of the fixed cell, eV": 0.03, "atoms around the guest (x y z from it, Å)": "Al 0.30 1.68 0.30; Al 0.30 -1.68 0.30; Au -1.59 0.00 -1.59; Au 1.83 0.00 1.83; Al 0.10 1.52 -2.94; Al 0.10 -1.52 -2.94; Al -2.94 1.52 0.10; Al -2.94 -1.52 0.10"}, "the highest saddle for travel in all three dimensions, in r²SCAN": {"on a hop in which": "the guest moves 1.07 Å", "form": "The guest lies 1.44 Å from the nearest site, which is one of Al.", "guest's nearest atoms' distances, Å": {"Al": [1.77, 1.84, 2.28]}, "guest's Bader charge, e": -1.6, "guest's Bader volume, Å³": 13.5, "quanta of the guest's vibrations across the path, meV": [38, 75], "relaxation volume, Å³": 9.5, "strain energy of the fixed cell, eV": 0.02, "atoms around the guest (x y z from it, Å)": "Al 0.14 -1.41 -1.06; Al -0.07 1.68 -0.74; Al -0.14 -1.06 2.02; Au -2.05 0.47 0.93; Au 1.49 0.31 -2.48; Al -0.26 1.91 2.30; Au 1.38 -2.76 0.69; Al 2.92 -1.22 -0.84; Al 2.85 1.83 -0.84"}, "path": {"about": "These hops can be repeated without end, with any steps between forms that differ by under 0.35 Å, which are taken to have no barrier and aren't listed. Energies here are r²SCAN's with the quicker settings, which can be 0.1 eV or more off, over form A, which is the lowest. A form with no energy wasn't fully relaxed in DFT, and its shape may be a learned potential's.", "forms": {"A": {"energy, eV": 0.0, "form": "The guest lies 1.51 Å from the nearest site, which is one of Al.", "guest's nearest atoms' distances, Å": {"Al": [1.73, 1.73]}}, "B": {"energy, eV": null, "form": "The guest lies 1.52 Å from the nearest site, which is one of Al.", "guest's nearest atoms' distances, Å": {"Al": [1.73, 1.73]}}, "C": {"energy, eV": null, "form": "The guest lies 1.45 Å from the nearest site, which is one of Al.", "guest's nearest atoms' distances, Å": {"Al": [1.8, 1.9, 1.9]}}}, "hops": [{"from": "B", "to": "B", "top, eV": null, "note": "No saddle was shown to join these forms. The path is a learned potential's or a straight one, which DFT checked only by single points."}, {"from": "A", "to": "C", "in which": "the guest moves 1.07 Å", "top, eV": 0.32}, {"from": "C", "to": "A", "in which": "the guest moves 1.07 Å", "top, eV": 0.32}]}, "run_times": ["a perfect crystal, relaxed in r²SCAN in VASP, 4 runs (1 to 3 atoms): 50 to 234 s each on 32 vCPUs (AMD EPYC, Intel Xeon).", "a perfect crystal, relaxed in PBEsol in VASP, 3 runs (1 to 3 atoms): 27 to 57 s each on 32 vCPUs (AMD EPYC).", "a perfect crystal, relaxed in RPBE in VASP, 3 runs (1 to 3 atoms): 27 to 71 s each on 32 vCPUs (AMD EPYC).", "a perfect crystal, relaxed in r²SCAN+rVV10 in VASP, 3 runs (1 to 3 atoms): 52 to 129 s each on 32 vCPUs (AMD EPYC).", "a reference gas, relaxed in r²SCAN in VASP, with its vibrations, 3 runs (2 to 3 atoms): 197 to 478 s each on 16 vCPUs (AMD EPYC).", "a reference gas, relaxed in PBEsol in VASP, with its vibrations, 3 runs (2 to 3 atoms): 195 to 297 s each on 16 vCPUs (AMD EPYC, Intel Xeon).", "a reference gas, relaxed in RPBE in VASP, with its vibrations, 3 runs (2 to 3 atoms): 90 to 297 s each on 16 vCPUs (AMD EPYC, Intel Xeon).", "a reference gas, relaxed in r²SCAN+rVV10 in VASP, with its vibrations, 3 runs (2 to 3 atoms): 550 to 1,077 s each on 16 vCPUs (AMD EPYC).", "single points in r²SCAN and r²SCAN+rVV10 in VASP, with Bader charges by critic2, and r²SCAN's levels on the fine mesh, 3 runs (96 to 97 atoms): 1,192 to 3,465 s each on 32 vCPUs (AMD EPYC).", "a PBEsol single point in VASP, on the coarse mesh, 3 runs (96 to 97 atoms): 254 to 631 s each on 16 vCPUs (AMD EPYC, Intel Xeon).", "a RPBE single point in VASP, on the coarse mesh, 3 runs (96 to 97 atoms): 338 to 449 s each on 16 vCPUs (AMD EPYC).", "a search for forms and paths with the learned potential PET-MAD-S 1.6, which only proposes structures (97 atoms): 1,029 s on 8 vCPUs (Intel Xeon).", "a search for forms and paths with the learned potential PET-OMat-S 1.0, which only proposes structures (97 atoms): 3,649 s on 8 vCPUs (AMD EPYC).", "the choice of the next runs, with any further paths from the learned potential PET-MAD-S 1.6, 7 runs: 3 to 255 s each on 4 vCPUs (AMD EPYC, Intel Xeon).", "a r²SCAN single point in VASP, to screen a proposed structure, 19 runs (97 atoms): 248 to 845 s each on 16 vCPUs (AMD EPYC, Intel Xeon).", "a r²SCAN relaxation in VASP, with the guest's force constants, 2 runs (97 atoms): 1,653 to 3,294 s each on 32 vCPUs (AMD EPYC).", "a r²SCAN search for a saddle in VASP, with the guest's force constants and a descent to its ends (97 atoms): 1,737 s on 32 vCPUs (AMD EPYC).", "PBEsol single points in VASP, with and without spin, 2 runs (97 atoms): 797 to 816 s each on 16 vCPUs (AMD EPYC, Intel Xeon)."]}